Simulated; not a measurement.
{"material": "amorphous SiO₂/largely crystalline HfO₂ with an oxide layer of 75% Sr and 25% B", "family": "dipole layers between amorphous silica and largely crystalline hafnia", "design": {"dopant": "B", "codopant": "Sr", "share": 75}, "added_cations_1e14_per_cm2": {"B": 1.81, "Sr": 5.44}, "method": "Learned potentials made this structure. NEP89 quenched the two films, and PET-MAD relaxed them, and then, with every mass set to 25 u, melted the middle of the stack at 5000 K, held it at 3200 K for 4.5 ps, cooled it to 1400 K in 9 ps and then to 100 K, and relaxed it. r²SCAN at 500 eV (PAW, Γ point, dipole correction) then relaxed it for up to 12 steps, towards 0.12 eV/Å. Atoms tagged 0 stayed where the potentials put them, and those tagged 2 moved as one body. The undoped stacks' and crystalline oxides' values were calculated beforehand in the DFT code, with the same PAW files. A threshold shift is the vacuum step of a blank, which is the same stack with a layer of HfO₂, less this stack's.", "check_against_measurements": "This method missed its check: for six elements, differences between mean shifts were 0.32 V off, where 0.25 was allowed and predicting no change gives 0.44. That supports a large change's direction, and not its size. The other quantities are unchecked. No measured shift was compared for B. Measured with Sr alone, in other stacks: the most negative of five caps of unknown dose (Kirsch et al., Applied Physics Letters, 2008), whose shifts were 0.25 to 0.6 V in size (Sivasubramani et al., VLSI Symposium 2007).", "limits": "There is no silicon channel, gate metal or fixed charge, and the layer was put at the interface by hand. The potentials have no explicit long-range electrostatics. PET-MAD's energies favour large dipoles more than r²SCAN's do, so it probably exaggerates differences between layers. The slab's free faces can set its gap. The melt's height is fixed by an assumed volume for each oxide, which the added thickness mostly repeats.", "note": "This is one small glass. Its step scatters from glass to glass by 0.6 to 1.2 V, depending on the layer, so only the mean of many is a prediction. A state's shares are as the DFT code divides it among the atoms, and another division would give other shares.", "zero_of_the_shifts": "The blank only adds HfO₂ to HfO₂, which should shift nothing, yet its vacuum step lies 0.26 ± 0.05 V from that of the stack with no layer, for an unknown cause. So the zero of these shifts is unsure by about that much, and those from the blank were mostly more negative than the measured ones.", "threshold_shift_of_all_cells_V": {"mean": -0.932, "standard_error": 0.089, "cells": 127, "mean_from_the_stack_with_no_layer": -0.661}, "r2SCAN": {"vacuum_step_hafnia_less_silica_eV": -1.364, "slab_gap_eV": 3.975, "highest_filled_state_shares": {"O": 0.96, "Si": 0.03, "Hf": 0.0, "Sr": 0.01, "B": 0.0}, "lowest_empty_state_shares": {"O": 0.41, "Si": 0.0, "Hf": 0.58, "Sr": 0.01, "B": 0.01}, "threshold_shift_V": 0.135, "largest_force_left_eV_per_angstrom": 0.103, "dopants": {"B": {"effective_coordination_number": 2.98, "oxygen_bond_angstrom": 1.394, "share_of_its_oxygens_on_Si": 0.0, "share_of_its_oxygens_on_Hf": 1.0}, "Sr": {"effective_coordination_number": 5.71, "oxygen_bond_angstrom": 2.621, "share_of_its_oxygens_on_Si": 0.46, "share_of_its_oxygens_on_Hf": 0.57}}, "Si_O_Si_bridges": 44, "oxygens_on_one_Si": 9, "O_O_bonds": 0}, "structure_from_the_learned_potentials": {"cell_angstrom": [10.5, 10.5, 29.0], "elements": "O Si O O Si Si O O O O O Si O Si O Si O O Si O O O O Si Si O Si O Si O Si O O O Si Si O O Si O O O Si O Si O Si Si Si O O O Si Si O O O Si O O O O O O O Si O O O O O O O O O Hf Hf O O O O O O O O Hf O O O O O O O Hf O O O O O O Hf Hf O O O O Hf O Hf Hf O O O Hf Hf O O O O Hf O O O Hf O Hf O O O Hf Hf Hf O Hf O Hf O Hf Hf Hf Hf O O Hf O O Sr Sr O Sr O O B O B Sr Sr O Sr O O", "tags": "10000011001001100010110110111100101010111001000100110000111000100000101021221112222212211222121221111221111112211112122111212222222222111122111111111111111111111", "positions_angstrom": [[8.319, 9.314, 9.645], [5.124, 1.172, 6.284], [5.323, 3.706, 8.622], [8.865, 1.651, 5.987], [7.66, 2.62, 6.506], [10.136, 1.412, 6.957], [5.389, 1.472, 12.658], [1.838, 9.819, 10.511], [8.237, 4.099, 6.254], [4.528, 6.225, 8.628], [8.786, 7.347, 14.169], [8.641, 9.618, 8.114], [7.549, 8.554, 5.263], [1.56, 9.56, 12.098], [2.708, 3.326, 12.48], [0.167, 6.698, 8.648], [8.772, 8.165, 7.412], [3.753, 8.69, 9.089], [3.034, 10.117, 9.493], [9.89, 0.076, 7.836], [9.546, 4.065, 10.235], [3.938, 0.711, 10.328], [0.75, 8.021, 7.852], [8.045, 6.592, 12.968], [9.312, 0.651, 11.846], [2.434, 0.303, 8.148], [7.227, 8.959, 10.835], [7.459, 7.711, 11.901], [2.188, 3.837, 11.068], [3.352, 4.392, 10.066], [5.025, 7.752, 8.673], [9.002, 6.321, 5.444], [6.252, 1.817, 10.351], [10.246, 2.674, 7.986], [2.064, 0.152, 14.737], [6.013, 2.256, 8.819], [8.032, 10.133, 11.863], [3.163, 4.462, 7.225], [10.285, 2.688, 9.659], [4.427, 2.922, 14.95], [5.761, 9.713, 11.214], [3.552, 1.296, 5.904], [1.809, 5.321, 6.923], [2.498, 10.451, 13.139], [9.44, 5.14, 6.472], [1.423, 5.681, 8.476], [2.34, 0.419, 6.538], [10.163, 5.386, 11.02], [8.935, 7.883, 5.804], [7.305, 10.165, 7.39], [0.044, 10.168, 12.284], [0.983, 9.582, 15.25], [4.047, 4.688, 8.617], [1.264, 8.144, 6.303], [5.156, 1.198, 7.922], [0.493, 4.634, 6.202], [6.192, 7.852, 9.797], [5.29, 0.751, 11.22], [9.555, 1.432, 10.387], [9.471, 5.82, 7.95], [0.996, 1.225, 6.132], [10.416, 8.448, 5.399], [9.23, 5.604, 12.3], [2.024, 6.709, 6.056], [6.22, 2.295, 5.794], [6.49, 9.203, 6.341], [7.465, 2.416, 8.11], [5.609, 8.139, 7.197], [10.202, 6.786, 10.178], [2.268, 9.375, 6.016], [1.32, 2.774, 10.172], [5.518, 10.246, 5.607], [4.304, 5.016, 23.687], [6.91, 8.774, 16.448], [6.789, 10.264, 21.92], [8.264, 3.265, 23.307], [1.535, 4.844, 17.96], [1.72, 4.461, 16.052], [0.356, 4.91, 20.019], [1.539, 3.262, 21.921], [4.306, 8.514, 23.684], [6.786, 3.266, 21.924], [9.511, 3.273, 21.719], [4.307, 1.515, 23.684], [5.399, 3.141, 17.856], [5.674, 5.016, 22.214], [4.264, 10.267, 21.727], [2.752, 3.926, 19.222], [5.175, 10.256, 17.938], [1.539, 6.762, 21.923], [1.864, 1.51, 23.734], [9.559, 1.517, 23.673], [5.533, 8.632, 20.123], [0.425, 5.012, 22.206], [0.239, 8.5, 20.077], [7.118, 8.516, 23.735], [1.863, 5.009, 23.736], [2.821, 6.326, 18.28], [1.818, 8.036, 12.462], [8.121, 2.761, 18.214], [6.594, 1.535, 17.837], [0.428, 8.511, 22.204], [4.26, 6.767, 21.729], [5.322, 5.128, 20.0], [5.472, 7.205, 17.948], [0.664, 2.715, 18.286], [9.616, 10.142, 19.584], [7.787, 0.11, 18.788], [2.663, 3.548, 14.515], [0.429, 1.511, 22.203], [7.119, 1.514, 23.734], [8.491, 8.166, 19.0], [2.518, 1.18, 19.002], [6.728, 8.812, 18.425], [4.984, 8.683, 15.839], [1.864, 8.513, 23.735], [1.166, 5.059, 11.467], [6.788, 6.764, 21.925], [1.541, 10.262, 21.918], [5.057, 1.074, 14.615], [5.387, 1.491, 20.02], [3.034, 7.565, 15.731], [9.557, 5.017, 23.68], [9.536, 3.317, 19.528], [9.559, 8.513, 23.675], [8.265, 6.763, 23.308], [4.259, 3.27, 21.729], [9.511, 6.766, 21.719], [7.117, 5.014, 23.737], [3.009, 3.261, 23.313], [8.265, 10.263, 23.305], [5.676, 1.514, 22.213], [9.514, 10.265, 21.719], [3.011, 10.261, 23.311], [0.476, 0.259, 18.209], [9.685, 6.625, 19.54], [3.066, 8.687, 19.386], [4.202, 6.963, 19.502], [3.011, 6.761, 23.313], [5.677, 8.515, 22.212], [3.984, 10.388, 19.6], [8.386, 5.133, 19.355], [5.643, 9.556, 14.222], [4.463, 3.354, 19.611], [0.132, 6.393, 17.799], [1.826, 1.747, 14.895], [1.534, 8.485, 17.528], [6.788, 5.085, 17.601], [10.168, 1.495, 20.232], [8.205, 9.719, 14.477], [5.066, 6.885, 14.906], [6.815, 5.565, 13.097], [1.218, 1.425, 18.512], [3.134, 5.696, 14.147], [3.698, 6.612, 14.978], [4.926, 7.175, 12.406], [0.839, 7.093, 14.326], [6.601, 1.222, 15.852], [7.423, 3.359, 12.256], [3.572, 10.41, 15.534], [8.937, 1.724, 12.971]]}, "structure_after_r2SCAN": {"cell_angstrom": [10.5, 10.5, 29.0], "elements": "O Si O O Si Si O O O O O Si O Si O Si O O Si O O O O Si Si O Si O Si O Si O O O Si Si O O Si O O O Si O Si O Si Si Si O O O Si Si O O O Si O O O O O O O Si O O O O O O O O O Hf Hf O O O O O O O O Hf O O O O O O O Hf O O O O O O Hf Hf O O O O Hf O Hf Hf O O O Hf Hf O O O O Hf O O O Hf O Hf O O O Hf Hf Hf O Hf O Hf O Hf Hf Hf Hf O O Hf O O Sr Sr O Sr O O B O B Sr Sr O Sr O O", "tags": "10000011001001100010110110111100101010111001000100110000111000100000101021221112222212211222121221111221111112211112122111212222222222111122111111111111111111111", "positions_angstrom": [[8.316, 9.299, 9.642], [5.124, 1.172, 6.284], [5.323, 3.706, 8.622], [8.865, 1.651, 5.987], [7.66, 2.62, 6.506], [10.136, 1.412, 6.957], [5.283, 1.492, 12.592], [1.788, 9.766, 10.443], [8.237, 4.099, 6.254], [4.528, 6.225, 8.628], [8.64, 7.338, 14.2], [8.641, 9.618, 8.114], [7.549, 8.554, 5.263], [1.486, 9.528, 12.022], [2.661, 3.234, 12.406], [0.167, 6.698, 8.648], [8.772, 8.165, 7.412], [3.753, 8.69, 9.089], [3.005, 10.098, 9.477], [9.89, 0.076, 7.836], [9.512, 4.07, 10.232], [3.876, 0.713, 10.312], [0.75, 8.021, 7.852], [7.975, 6.591, 12.953], [9.264, 0.615, 11.782], [2.434, 0.303, 8.148], [7.186, 8.953, 10.805], [7.416, 7.72, 11.893], [2.152, 3.817, 11.02], [3.334, 4.388, 10.055], [5.025, 7.752, 8.673], [9.002, 6.321, 5.444], [6.239, 1.786, 10.338], [10.246, 2.674, 7.986], [1.768, 0.211, 14.593], [6.013, 2.256, 8.819], [7.924, 10.175, 11.82], [3.163, 4.462, 7.225], [10.244, 2.693, 9.647], [4.076, 2.803, 14.946], [5.698, 9.7, 11.164], [3.552, 1.296, 5.904], [1.809, 5.321, 6.923], [2.31, 10.56, 13.026], [9.44, 5.14, 6.472], [1.423, 5.681, 8.476], [2.34, 0.419, 6.538], [10.13, 5.383, 11.014], [8.935, 7.883, 5.804], [7.305, 10.165, 7.39], [-0.074, 10.022, 12.135], [0.641, 9.639, 14.996], [4.047, 4.688, 8.617], [1.264, 8.144, 6.303], [5.156, 1.198, 7.922], [0.493, 4.634, 6.202], [6.195, 7.851, 9.781], [5.24, 0.738, 11.169], [9.517, 1.425, 10.347], [9.471, 5.82, 7.95], [0.996, 1.225, 6.132], [10.416, 8.448, 5.399], [9.239, 5.67, 12.317], [2.024, 6.709, 6.056], [6.22, 2.295, 5.794], [6.49, 9.203, 6.341], [7.465, 2.416, 8.11], [5.609, 8.139, 7.197], [10.198, 6.783, 10.176], [2.268, 9.375, 6.016], [1.287, 2.77, 10.125], [5.518, 10.246, 5.607], [3.952, 5.375, 23.306], [6.665, 8.879, 16.203], [6.436, 10.624, 21.538], [7.911, 3.624, 22.925], [1.209, 5.103, 17.629], [1.352, 4.705, 15.704], [0.051, 5.228, 19.617], [1.186, 3.621, 21.54], [3.954, 8.873, 23.303], [6.433, 3.625, 21.543], [9.158, 3.633, 21.338], [3.954, 1.874, 23.303], [5.291, 3.59, 17.485], [5.321, 5.375, 21.833], [3.911, 10.626, 21.346], [2.565, 4.078, 18.634], [4.907, 10.601, 17.587], [1.186, 7.121, 21.542], [1.512, 1.869, 23.353], [9.206, 1.876, 23.292], [5.209, 8.967, 19.771], [0.073, 5.371, 21.825], [-0.055, 8.842, 19.685], [6.766, 8.875, 23.354], [1.511, 5.369, 23.355], [2.434, 6.613, 18.076], [1.876, 8.043, 12.432], [7.926, 2.979, 17.79], [6.332, 1.878, 17.466], [0.076, 8.87, 21.822], [3.908, 7.126, 21.347], [4.994, 5.545, 19.675], [5.06, 7.583, 17.607], [0.329, 3.028, 17.88], [9.297, 10.469, 19.216], [7.451, 0.444, 18.484], [2.404, 3.545, 14.387], [0.076, 1.87, 21.822], [6.767, 1.873, 23.353], [8.181, 8.523, 18.723], [2.126, 1.397, 18.519], [6.431, 9.178, 18.139], [4.652, 8.674, 15.703], [1.512, 8.872, 23.353], [1.132, 5.03, 11.468], [6.435, 7.124, 21.543], [1.189, 10.622, 21.536], [4.78, 1.018, 14.467], [5.068, 1.862, 19.618], [2.823, 7.53, 15.448], [9.204, 5.376, 23.299], [9.214, 3.625, 19.132], [9.206, 8.872, 23.294], [7.912, 7.122, 22.926], [3.906, 3.629, 21.348], [9.159, 7.125, 21.337], [6.764, 5.374, 23.356], [2.657, 3.62, 22.932], [7.912, 10.622, 22.923], [5.323, 1.873, 21.831], [9.162, 10.625, 21.337], [2.658, 10.62, 22.929], [0.041, 0.589, 17.752], [9.355, 6.933, 19.122], [2.77, 9.049, 19.028], [3.85, 7.318, 19.196], [2.658, 7.12, 22.932], [5.324, 8.874, 21.831], [3.643, 10.768, 19.194], [8.08, 5.454, 18.829], [5.276, 9.51, 14.036], [4.289, 3.756, 19.202], [-0.179, 6.714, 17.396], [1.476, 1.791, 14.794], [1.216, 8.76, 17.243], [6.518, 5.613, 16.867], [9.896, 1.827, 19.848], [8.16, 9.789, 14.414], [4.936, 6.792, 14.917], [6.775, 5.534, 13.093], [0.841, 1.711, 18.058], [3.098, 5.602, 13.967], [3.558, 6.535, 14.822], [4.792, 7.32, 12.364], [0.677, 6.965, 14.174], [6.418, 1.355, 15.526], [7.297, 3.252, 12.409], [3.217, 10.383, 15.44], [8.964, 1.674, 12.941]]}, "run_times": ["melt and quench of 2 cells with the learned potential PET-MAD, 64 runs (161 atoms): 2,542 to 6,473 s each on 4 vCPUs (AMD EPYC, Intel Xeon).", "r²SCAN relaxation, 127 runs (161 atoms): 115 to 875 s each on 16 vCPUs (AMD EPYC, Intel Xeon).", "HSE06 single point, 4 runs (161 atoms): 391 to 465 s each on 16 vCPUs (AMD EPYC)."]}